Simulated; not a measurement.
{"formula": "Ba2InRuO6", "space_group": "Fm-3m", "property": "surface energy and band edges", "of": {"face": "(1 1 1)", "termination": "half a plane of In, with BaO3 at 1.23 Å beneath it as cut"}, "method": {"name": "r²SCAN on a slab, with HSE06 for the band edges that are marked so", "program": "dft"}, "notes": ["The cut leaves half of one plane on each side, and a face that ends in a whole plane can have very different values.", "The cut breaks 20.5 Ba–O (2.91 Å) and 10.3 In–O (2.15 Å) bonds per nm², for the two new faces together.", "The slab is bare and stoichiometric. A learned potential (PET-OMat) chose its cut and starting positions, from which r²SCAN relaxed it, with its middle held.", "The remaining notes are on the crystal's structure and ground state.", "r²SCAN can choose the wrong magnetic order, or give one to a crystal that really has none."], "caution": "Some of these results are doubtful; see the notes after them.", "structure": {"cell": {"a": 8.216}, "sites": [["Ba", "8c", 0.25, 0.25, 0.25], ["In", "4a", 0, 0, 0], ["Ru", "4b", 0.5, 0.5, 0.5], ["O", "24e", 0.2614, 0, 0]], "relaxed_in": "r²SCAN", "starting_structure": "a calculated one from the Alexandria database", "slab": {"atoms": 100, "thickness_A": 23.7, "surface_cell": {"a": 5.81, "b": 10.06, "gamma": 90.0}}}, "values": {"surface_energy_J_per_m2": null, "ionisation_energy_eV": null, "electron_affinity_eV": null}, "ground_state": {"method": "r²SCAN", "program": "dft", "energy_above_hull_meV_per_atom": 0, "magnetic_order": "antiferromagnetic"}, "notes_on_the_results": {"notes": ["The slab, or the cell that it's set against, may not have kept the crystal's state of spins and orbitals, since the slab has under a quarter of that cell's gap. So its figures are unreliable, and none is given as a value.", "The remaining notes are on the crystal's structure and ground state.", "Without a U, the gap in r²SCAN of a compound with moments on an open d shell can be several times too narrow.", "The ground state leaves out spin–orbit coupling, which is strong on Ru, and can change or remove the moments, and with them the order and any gap."], "on_the_method": {"known_error": "None applies, since it gives no value."}}, "run_times": {"this_property": ["The learned potential PET-OMat, first guess at the structure, which DFT may not use (20 atoms): 10 s on 4 vCPUs (AMD EPYC).", "The learned potential PET-OMat, screening and relaxations of candidate slabs, 4 runs: from 66 s (at most 96 atoms, 1 face) to 9.8 min (at most 200 atoms, 2 faces) on 16 vCPUs, summing to 17 min.", "r²SCAN single point, 15 runs (spin-polarised): from 23 s (40 atoms, 25 k-points, cell with vacuum) to 17 min (100 atoms, 60 k-points, cell with vacuum) on 16 vCPUs (AMD EPYC), summing to 62 min.", "r²SCAN single point, 5 runs (spin-polarised): from 18 s (20 atoms, 48 k-points) to 40 s (40 atoms, 9 k-points, cell with vacuum) on 4 vCPUs (AMD EPYC), summing to 2.2 min.", "r²SCAN relaxation in a fixed cell, 10 runs (spin-polarised, cell with vacuum): from 24 s (40 atoms, 9 k-points, 5 steps) to 11 min (100 atoms, 28 k-points, 6 steps) on 16 vCPUs (AMD EPYC), summing to 35 min.", "HSE06 single point with band energies (20 atoms, 32 k-points, bands at 1 k-point, spin-polarised): 34 s on 16 vCPUs (AMD EPYC).", "r²SCAN single point with band energies (20 atoms, 32 k-points, bands at 1 k-point, spin-polarised): 14 s on 4 vCPUs (AMD EPYC).", "r²SCAN single point with band energies, 3 runs (spin-polarised, cell with vacuum): from 88 s (60 atoms, 25 k-points, bands at 17 k-points) to 14 min (100 atoms, 60 k-points, bands at 18 k-points) on 16 vCPUs (AMD EPYC), summing to 18 min.", "HSE06 single point, 4 runs (spin-polarised, cell with vacuum): from 2.2 min (40 atoms, 9 k-points) to 8.6 min (60 atoms, 8 k-points) on 16 vCPUs (AMD EPYC), summing to 19 min.", "Together these used 41 vCPU-hours.", "These runs were for 4 cuts of its faces together."]}}